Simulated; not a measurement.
{"formula": "Yb2Pd3Ga9", "space_group": "C2/c", "property": "optical response and colour of a metal", "method": {"name": "r²SCAN", "program": "dft", "known_error": "In our tests on 21 metals, its reflectance near 633 nm missed the measured one by 4 percentage points in the median, but by 19 to 28 in copper, TiN and AuAl₂, and in an earlier test by 38 in VN."}, "notes": ["The spectrum is that of independent particles, without local fields or spin–orbit coupling. The free electrons' damping isn't calculated, but taken as 0.1 eV. The transitions between bands are smeared by 0.1 eV, and their lifetimes, which would smooth peaks and dips, are left out.", "A reflectance is a flat surface's at normal incidence, and the colour is that of its mirror reflection in daylight. They and ε are means over polarisations. The film is free-standing and has that mean ε, and the sunlight is AM1.5G. The sphere is far smaller than the wavelength, and a value for a range is a mean over photon energy.", "Correlation, which makes the electrons of a narrow f band heavier, is left out, so the real plasma energies are probably lower. r²SCAN misplaces the f levels of Yb, so the transitions from or to them are unreliable.", "The lowest plasmon is taken as the first energy at which ε₁ rises through zero with an ε₂ under 2, or under 5 if that zero is sharp. The strongest peak of energy loss can lie far higher. Over 8 eV ε₁ often grazes zero, so the plasmon can be many eV wide, and another zero could have counted. Its energy hasn't been tested against measurement.", "The remaining notes are on the crystal's structure and ground state.", "r²SCAN binds trivalent Yb too weakly, by about 0.6 eV for each Yb atom beyond its usual error, and divalent YbCl₂ by 0.4, in our tests against measurement. It also puts Yb's filled 4f levels too high, which narrows the gap of a compound of divalent Yb or closes it."], "caution": "The crystal's structure or ground state is in some doubt; see the notes after the results.", "structure": {"cell": {"a": 13.136, "b": 7.565, "c": 10.467, "beta": 114.79}, "sites": [["Yb", "8f", 0.1673, 0.0836, 0.2506], ["Pd", "4c", 0.25, 0.25, 0], ["Pd", "8f", 0.0839, 0.2475, 0.5], ["Ga", "4e", 0, 0.3762, 0.25], ["Ga", "8f", 0.0571, 0.0819, 0.9206], ["Ga", "8f", 0.1032, 0.3142, 0.7491], ["Ga", "8f", 0.1092, 0.4153, 0.0746], ["Ga", "8f", 0.224, 0.4158, 0.4195]], "relaxed_in": "r²SCAN", "starting_structure": "a measured one from the Crystallography Open Database"}, "values": {"unscreened_plasma_energy_of_free_electrons_eV": 2.83, "least_unscreened_plasma_energy_over_polarisations_eV": 2.64, "polarisation_of_plasmon_and_onset": "none, as they are those of the mean ε", "lowest_plasmon_eV": 14.59, "interband_onset_eV": null, "reflectance_percent": {"450 nm": 64, "550 nm": 64, "633 nm": 62, "650 nm": 62}, "permittivity_at_633_nm": {"ε1": 2.0, "ε2": 37}, "interband_ε2": {"0.5 eV": 42, "0.75 eV": 47, "1 eV": 41, "1.25 eV": 38, "1.5 eV": 38, "2 eV": 36, "3 eV": 16, "5 eV": 8.0}, "colour_CIELAB": {"L*": 84, "a*": -1, "b*": 0, "C*": 1}, "sunlight_absorbed_by_an_opaque_piece_percent": 38, "daylight_through_a_10_nm_film_percent": 12, "width_of_hyperbolic_range_eV": 0.0, "absorption_of_a_small_sphere_in_water_um2_per_um3": {"400 to 700 nm": 10, "700 to 1350 nm": 3.2}, "mean_interband_ε2_from_800_to_2500_nm": 42}, "ground_state": {"method": "r²SCAN", "program": "dft", "energy_above_hull_meV_per_atom": 0, "magnetic_order": "none"}, "notes_on_the_results": {"notes": ["The free electrons' plasma energy is 2.83 eV (2.9 along a, 2.9 along b and 2.6 perpendicular to the ab plane). The mean ε₁ first rises through zero at 0.37 eV, but with an ε₂ of 49 that is too damped to count as a plasmon. The lowest zero that is sharp, or has little loss, is the plasmon at 14.59 eV.", "Up to 8 eV, the mean ε₂ of the transitions between bands has a local peak of 47 at 0.7 eV. It is already over 1 at 0.3 eV, the lowest energy that is looked at, so no onset is given. A clear window, in which it stays under 1 just above the plasmon, is looked for only where the plasmon lies under 5 eV.", "The absorption of a small sphere of it in water has no strong, clear peak between 0.5 and 5 eV, but rises to 68 μm² per μm³ by 5 eV. The sphere's plasmon needs ε₁ near −3.5 and a small ε₂.", "From 1.97 eV to 2.11 eV, ε₁ is negative for one polarisation and positive for another. But to count as hyperbolic it has to be larger in size than ε₂ in both, and no such range is 0.05 eV wide. Within that stretch it comes nearest at 2.06 eV, where ε is −1.4 + 35i along b and 1.8 + 39i at 14° from c.", "The remaining notes are on the crystal's structure and ground state.", "Spin–orbit coupling takes the ground state's density of states at the Fermi level from 0.19 to 0.74 per eV per atom. So large a change may come from a sharp peak, and is then unreliable."]}, "run_times": {"this_property": ["r²SCAN single point with independent-particle optics (28 atoms, 144 k-points, 72-point k-mesh for the optics, 410 bands, k·p interpolation between the k-points): 4.6 min on 16 vCPUs (Intel Xeon)."]}}